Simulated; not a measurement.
{"formula": "Li2Ag2MgCl6", "space_group": "C2/m", "property": "refractive index and optical absorption", "method": {"name": "r²SCAN by independent particles, moved to HSE06's gap, without excitons, local fields, phonons or spin–orbit coupling", "program": "dft", "known_error": "In our tests on 54 crystals with direct gaps over 1.2 eV, it missed the refractive index measured below the gap by 3% on average, while Abbe numbers were about a quarter too high, and absorption near the edge was often only half the measured."}, "notes": ["The onsets rest on HSE06's gap, which is too narrow in such halides, and leave out excitons, which lower a real edge and so take back part of that error. In our tests on five, that gap lay from 1.5 eV under the measured edge of absorption to 0.3 above it.", "The remaining notes are on the crystal's structure and ground state.", "r²SCAN puts Cu's and Ag's filled d levels too high, so such a compound's gap is typically 1 to 2 eV too narrow, and can close."], "structure": {"cell": {"a": 6.43, "b": 11.056, "c": 6.694, "beta": 108.09}, "sites": [["Li", "4g", 0, 0.3318, 0], ["Ag", "4h", 0, 0.1672, 0.5], ["Mg", "2a", 0, 0, 0], ["Cl", "4i", 0.2531, 0, 0.7839], ["Cl", "8j", 0.2304, 0.1648, 0.2232]], "relaxed_in": "r²SCAN", "starting_structure": "a calculated one from the Alexandria database"}, "values": {"refractive_index_at_long_wavelengths": 1.8, "electronic_permittivity": 3.23, "refractive_index_at_589_nm": 1.82, "refractive_index_at_589_nm_by_polarisation": {"along b": 1.81, "at 6° from a": 1.81, "nearly perpendicular to the ab plane": 1.85}, "birefringence_at_long_wavelengths": 0.032, "birefringence_at_589_nm": 0.036, "abbe_number": 42, "onset_of_direct_absorption_at_1_per_μm_eV": 5.27, "onset_above_band_gap_eV": 0.78, "onset_of_direct_absorption_at_10_per_μm_eV": 6.15, "direct_absorption_at_589_nm_per_μm": 0, "efficiency_of_an_ideal_solar_cell_0.5_μm_thick_by_direct_absorption_percent": 0.0}, "ground_state": {"method": "r²SCAN", "program": "dft", "energy_above_hull_meV_per_atom": 21, "magnetic_order": "none"}, "notes_on_the_results": {"notes": ["Every transition is moved up by 0.95 eV, which makes the least direct gap 4.81 eV, as in HSE06. The band gap in HSE06 is 4.49 eV, and without phonons nothing is absorbed between the two.", "The transition across r²SCAN's least direct gap, at Γ, is forbidden or nearly so: its Kane energy 2|p|²/m is under 0.01 eV. The first transition at that point whose mean Kane energy is 1 eV or more lies 1.18 eV higher.", "Direct absorption that is under 1 per μm, but can still matter in a thick piece, begins at the least direct gap of 4.81 eV.", "Some polarisation reaches 1 per μm at 5.12 eV, and at 5.53 eV all of them do, a spread of 0.42 eV. The first polarisation lies at 32° from c and the last at 10° from a, 86° apart.", "Up to 12 eV, the mean ε₂, smoothed by 0.1 eV, has peaks of 4.5 at 8.2 eV and 5.4 at 11.5 eV."]}, "run_times": {"this_property": ["HSE06 single point with band energies (11 atoms, 3×3×3 k-mesh, bands at 6 k-points): 17 s on 16 vCPUs (Intel Xeon).", "r²SCAN single point with independent-particle optics (11 atoms, 84 k-points, 92 bands, k·p interpolation between the k-points): 98 s on 4 vCPUs (Intel Xeon).", "r²SCAN single point with independent-particle optics (11 atoms, 84 k-points, 1 k-point for the optics, 24 empty bands): 28 s on 4 vCPUs (Intel Xeon).", "Together these used 13 vCPU-minutes."]}}